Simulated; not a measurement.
{"formula": "ScPtCuSn", "space_group": "F-43m", "property": "optical response and colour of a metal", "method": {"name": "r²SCAN", "program": "dft", "known_error": "In our tests on 21 metals, its reflectance near 633 nm missed the measured one by 4 percentage points in the median, but by 19 to 28 in copper, TiN and AuAl₂, and in an earlier test by 38 in VN."}, "notes": ["The spectrum is that of independent particles, without local fields or spin–orbit coupling. The free electrons' damping isn't calculated, but taken as 0.1 eV. The transitions between bands are smeared by 0.1 eV, and their lifetimes, which would smooth peaks and dips, are left out.", "A reflectance is a flat surface's at normal incidence, and the colour is that of its mirror reflection in daylight. They and ε are means over polarisations. The film is free-standing and has that mean ε, and the sunlight is AM1.5G. The sphere is far smaller than the wavelength, and a value for a range is a mean over photon energy. The dip is the lowest clear local minimum from 390 to 750 nm, and its place is only rough.", "r²SCAN puts the filled d bands of Cu too high, so any transitions from them begin too low, in a true metal by some tenths of an eV.", "The lowest plasmon is taken as the first energy at which ε₁ rises through zero with an ε₂ under 2, or under 5 if that zero is sharp. The strongest peak of energy loss can lie far higher. Over 8 eV ε₁ often grazes zero, so the plasmon can be many eV wide, and another zero could have counted. Its energy hasn't been tested against measurement."], "values": {"unscreened_plasma_energy_of_free_electrons_eV": 3.88, "lowest_plasmon_eV": 13.96, "interband_onset_eV": null, "reflectance_percent": {"450 nm": 41, "550 nm": 55, "633 nm": 66, "650 nm": 68}, "permittivity_at_633_nm": {"ε1": -11, "ε2": 22}, "dip_in_reflectance": {"wavelength_nm": 410, "reflectance_percent": 35}, "interband_ε2": {"0.5 eV": 1.4, "0.75 eV": 1.1, "1 eV": 19, "1.25 eV": 27, "1.5 eV": 48, "2 eV": 20, "3 eV": 8.9, "5 eV": 11}, "plasmonic_quality_−ε1/ε2_at_633_nm": 0.5, "colour_CIELAB": {"L*": 80, "a*": 3, "b*": 16, "C*": 16}, "sunlight_absorbed_by_an_opaque_piece_percent": 45, "daylight_through_a_10_nm_film_percent": 28, "absorption_of_a_small_sphere_in_water_um2_per_um3": {"400 to 700 nm": 18, "700 to 1350 nm": 2.4}, "mean_interband_ε2_from_800_to_2500_nm": 19}, "structure": {"cell": {"a": 6.476}, "sites": [["Sc", "4a", 0, 0, 0], ["Pt", "4c", 0.25, 0.25, 0.25], ["Cu", "4d", 0.75, 0.75, 0.75], ["Sn", "4b", 0.5, 0.5, 0.5]], "relaxed_in": "r²SCAN", "starting_structure": "a calculated one from the Open Quantum Materials Database"}, "ground_state": {"method": "r²SCAN", "program": "dft", "energy_above_hull_meV_per_atom": 128, "magnetic_order": "none"}, "notes_on_the_results": {"notes": ["The mean ε₁ first rises through zero at 0.66 eV, but with an ε₂ of 6.1 that is too damped to count as a plasmon. The lowest zero that is sharp, or has little loss, is the plasmon at 13.96 eV.", "Up to 8 eV, the mean ε₂ of the transitions between bands has local peaks of 52 at 1.6 eV, 15 at 3.7 eV and 14 at 5.2 eV. It is already over 1 at 0.3 eV, the lowest energy that is looked at, so no onset is given. A clear window, in which it stays under 1 just above the plasmon, is looked for only where the plasmon lies under 5 eV.", "Between 0.5 and 5 eV, a small sphere of it in water absorbs with its most prominent peak at 0.64 eV, where its cross-section for each volume is 10 μm² per μm³ and ε is −2.5 + 6.6i. By 5 eV that cross-section has risen further, to 39. The sphere's plasmon needs ε₁ near −3.5 and a small ε₂."]}, "run_times": {"this_property": ["r²SCAN single point with independent-particle optics (4 atoms, 1,024 k-points, 63 bands, k·p interpolation between the k-points): 24 s on 4 vCPUs (AMD EPYC)."]}}